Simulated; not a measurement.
{"formula": "CdS2O6F2", "space_group": "P-3", "property": "refractive index and optical absorption", "method": {"name": "r²SCAN+rVV10 by independent particles, moved to HSE06's gap, without excitons, local fields, phonons or spin–orbit coupling", "program": "dft", "known_error": "In our tests on 54 crystals with direct gaps over 1.2 eV, it missed the refractive index measured below the gap by 3% on average, while Abbe numbers were about a quarter too high, and absorption near the edge was often only half the measured."}, "notes": ["Local fields would lower the index and the absorption most for light polarised perpendicular to its layers. In our tests on four layered semiconductors, that index less the one within the layers was 0.2 to 0.6 too high, so a large birefringence may be half the real one, and a small one many times too small or of the wrong sign.", "The onsets share the error of HSE06's gap. In our tests on 19 crystals other than halides to which it gave over 6 eV, HSE06 missed the measured gap, mostly an edge of absorption, by 0.65 eV on average, and was usually too narrow.", "Coordinates of k are in the reciprocal axes of the conventional cell.", "The remaining notes are on the crystal's structure and ground state.", "The gap in r²SCAN+rVV10 is typically 20 to 30% too narrow, by our tests."], "structure": {"cell": {"a": 5.129, "c": 6.888}, "sites": [["Cd", "1a", 0, 0, 0], ["S", "2d", "1/3", "2/3", 0.2423], ["O", "6g", 0.0651, 0.3865, 0.1927], ["F", "2d", "1/3", "2/3", 0.4685]], "relaxed_in": "r²SCAN+rVV10", "starting_structure": "a calculated one from the Alexandria database"}, "values": {"refractive_index_at_long_wavelengths": 1.54, "electronic_permittivity": 2.37, "refractive_index_at_589_nm": 1.55, "refractive_index_at_589_nm_by_polarisation": {"across c": 1.57, "along c": 1.51}, "birefringence_at_long_wavelengths": 0.056, "birefringence_at_589_nm": 0.059, "abbe_number": 80, "onset_of_direct_absorption_at_1_per_μm_eV": 7.66, "onset_above_band_gap_eV": 1.11, "onset_of_direct_absorption_at_10_per_μm_eV": 8.09, "direct_absorption_at_589_nm_per_μm": 0, "efficiency_of_an_ideal_solar_cell_0.5_μm_thick_by_direct_absorption_percent": 0.0}, "ground_state": {"method": "r²SCAN+rVV10", "program": "dft", "energy_above_hull_meV_per_atom": 0, "magnetic_order": "none"}, "notes_on_the_results": {"notes": ["Every transition is moved up by 1.35 eV, which makes the least direct gap 7.37 eV, as in HSE06. The band gap in HSE06 is 6.56 eV, and without phonons nothing is absorbed between the two.", "The transition across r²SCAN+rVV10's least direct gap, at a point near k = (0.07, 0, 0), is weak: its Kane energy 2|p|²/m is 0.02 eV, as a mean over polarisations (0.00 across c and 0.05 along c). The first transition at that point whose mean Kane energy is 1 eV or more lies 1.62 eV higher.", "The polarisations' onsets lie close together: their spread, from where one reaches 1 per μm to where all do, is 0.01 eV.", "Up to 14 eV, the mean ε₂, smoothed by 0.1 eV, has peaks of 1.0 at 8.2 eV, 4.1 at 11.1 eV and 2.7 at 11.9 eV."]}, "run_times": {"this_property": ["HSE06 single point with band energies (11 atoms, 36 k-points, bands at 2 k-points): 9 s on 16 vCPUs (AMD EPYC 9R45).", "r²SCAN+rVV10 single point with independent-particle optics (11 atoms, 150 k-points, 75-point k-mesh for the optics, 78 bands, k·p interpolation between the k-points): 28 s on 4 vCPUs (AMD EPYC).", "r²SCAN+rVV10 single point with independent-particle optics (11 atoms, 150 k-points, 1 k-point for the optics, 24 empty bands): 16 s on 4 vCPUs (AMD EPYC).", "Together these used 5.3 vCPU-minutes."]}}